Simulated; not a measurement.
{"formula": "RaPa(PO4)2", "space_group": "C2/c", "property": "Bader charges", "method": {"name": "r²SCAN, with Bader's analysis of the density", "program": "our DFT code", "known_error": "In our tests on over 100 crystals, our DFT code's and VASP's mean charges of an element differed by 0.01 e in the median, and by about 0.3 e at most, in perchlorates, where our DFT code's match a calculation with all the electrons."}, "notes": ["A Bader charge is not an oxidation state: in a salt it's usually smaller, and in an alloy it also counts how the atoms share the space.", "Our own script averages the atoms' charges, and gives any maximum of the density on a bond between two like atoms of a non-metal or metalloid to those atoms.", "The values leave out spin–orbit coupling.", "The remaining notes are on the crystal's structure and ground state.", "Nearly all the compounds of Ra from which the hull is built are copies of like elements' compounds, so a missing competing phase is likelier than usual.", "Few compounds of Pa have been made, so a missing competing phase is likelier than usual.", "A partly filled 5f shell has several states in r²SCAN, and a calculation can end in one that is up to 0.1 eV per atom above the lowest, with another gap and another ranking of the magnetic orders.", "r²SCAN puts the filled 5f levels of protactinium too high and the empty ones too low, so the real gap may be much wider than r²SCAN's, as it was by 1.5 to 2 eV in our tests of three dioxides.", "With spin–orbit coupling a gap in r²SCAN is usually too narrow, so it needn't be nearer the real one than the gap without.", "r²SCAN can choose the wrong magnetic order, or give one to a crystal that really has none."], "caution": "The crystal's structure or ground state is in some doubt; see the notes after the results.", "values": {"mean_charges_e": {"Ra": 1.76, "Pa": 2.82, "P": 3.87, "O": -1.54}, "mean_basin_volumes_Å3": {"Ra": 27.4, "Pa": 16.5, "P": 2.7, "O": 14.5}}, "structure": {"cell": {"a": 13.041, "b": 5.427, "c": 9.583, "beta": 102.79}, "sites": [["Ra", "4c", 0.25, 0.25, 0], ["Pa", "4e", 0, 0.1853, 0.25], ["P", "8f", 0.0883, 0.2606, 0.6113], ["O", "8f", 0.0274, 0.1845, 0.9095], ["O", "8f", 0.1074, 0.4851, 0.184], ["O", "8f", 0.1222, 0.2766, 0.4671], ["O", "8f", 0.1503, 0.0547, 0.7056]], "relaxed_in": "r²SCAN", "starting_structure": "a guess, made by putting other elements into another crystal's structure, with its cell estimated from like compounds, by learned potentials and a fit to DFT's volumes"}, "ground_state": {"method": "r²SCAN", "program": "our DFT code", "energy_above_hull_meV_per_atom": 0, "magnetic_order": "antiferromagnetic", "kind_of_order_is_decided_in_this_method": false}, "notes_on_the_results": {"notes": ["The remaining notes are on the crystal's structure and ground state.", "The ground state's moments on protactinium are the spins alone, without the orbital moments that spin–orbit coupling brings. The real moments on protactinium, and their order, may be quite different, or they may vanish.", "The magnetic order is undecided, since the lowest states are too close to rank with confidence.", "The gap depends on the order: in r²SCAN and on the same k-points, another state, with a net moment of 1.0 μB per formula unit, has a gap that is 0.11 eV narrower."]}, "run_times": {"this_property": ["Our DFT code, r²SCAN single point with Bader charges (24 atoms, 120 k-points, spin-polarised): 2.0 min on 16 vCPUs (Intel Xeon)."]}}